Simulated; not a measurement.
{"formula": "Cr2CoRh", "space_group": "Pmmm", "property": "optical response and colour of a metal", "method": {"name": "r²SCAN", "program": "dft", "known_error": "In our tests on 21 metals, its reflectance near 633 nm missed the measured one by 4 percentage points in the median, but by 19 to 28 in copper, TiN and AuAl₂, and in an earlier test by 38 in VN."}, "notes": ["The spectrum is that of independent particles, without local fields or spin–orbit coupling. The free electrons' damping isn't calculated, but taken as 0.1 eV. The transitions between bands are smeared by 0.1 eV, and their lifetimes, which would smooth peaks and dips, are left out.", "A reflectance is a flat surface's at normal incidence, and the colour is that of its mirror reflection in daylight. They and ε are means over polarisations. The film is free-standing and has that mean ε, and the sunlight is AM1.5G. The sphere is far smaller than the wavelength, and a value for a range is a mean over photon energy. The dip is the lowest clear local minimum from 390 to 750 nm, and its place is only rough.", "These are the figures of the magnetic order that is given, and can change much with that order. The plasma energy and colour can be far off if the moments are false. Its magnetic order, with its orbitals, has less symmetry than the structure, and so adds to any difference between polarisations. Domains, or warmth, would average that part out.", "The lowest plasmon is taken as the first energy at which ε₁ rises through zero with an ε₂ under 2, or under 5 if that zero is sharp. The strongest peak of energy loss can lie far higher. Over 8 eV ε₁ often grazes zero, so the plasmon can be many eV wide, and another zero could have counted. Its energy hasn't been tested against measurement.", "The remaining notes are on the crystal's structure and ground state.", "r²SCAN puts the magnetic metals Cr, Fe and Co too low in energy beside many of their compounds, so one that has been made can seem unstable, most of all where that element is among its competing phases.", "r²SCAN can give a metal moments that are too large, or that the real one lacks, and can choose the wrong order.", "r²SCAN's large moments on Cr made several metals' volumes over 5% too large in our tests."], "caution": "The crystal's structure or ground state is in some doubt; see the notes after the results.", "values": {"unscreened_plasma_energy_of_free_electrons_eV": 3.75, "polarisation_of_plasmon_and_onset": "along b", "lowest_plasmon_eV": 11.59, "interband_onset_eV": null, "reflectance_percent": {"450 nm": 61, "550 nm": 58, "633 nm": 51, "650 nm": 51}, "permittivity_at_633_nm": {"ε1": 6.3, "ε2": 22}, "dip_in_reflectance": {"wavelength_nm": 650, "reflectance_percent": 51}, "interband_ε2": {"0.5 eV": 111, "0.75 eV": 67, "1 eV": 46, "1.25 eV": 40, "1.5 eV": 29, "2 eV": 23, "3 eV": 22, "5 eV": 8.0}, "colour_CIELAB": {"L*": 80, "a*": -3, "b*": -4, "C*": 4}, "sunlight_absorbed_by_an_opaque_piece_percent": 36, "daylight_through_a_10_nm_film_percent": 15, "width_of_hyperbolic_range_eV": null, "absorption_of_a_small_sphere_in_water_um2_per_um3": {"400 to 700 nm": 10, "700 to 1350 nm": 4.5}, "mean_interband_ε2_from_800_to_2500_nm": 54}, "structure": {"cell": {"a": 2.718, "b": 3.544, "c": 5.371}, "sites": [["Cr", "2q", 0, 0, 0.2393], ["Co", "1f", 0.5, 0.5, 0], ["Rh", "1h", 0.5, 0.5, 0.5]], "relaxed_in": "r²SCAN", "starting_structure": "a calculated one from the Alexandria database"}, "ground_state": {"method": "r²SCAN", "program": "dft", "energy_above_hull_meV_per_atom": 122, "magnetic_order": "antiferromagnetic"}, "notes_on_the_results": {"notes": ["The free electrons' plasma energy is 3.75 eV (3.6 along a, 4.4 along b and 3.1 along c). The plasmon is given for light polarised along b, where the crystal conducts best. That polarisation's ε₁ first rises through zero at 1.81 eV, but with an ε₂ of 17 that is too damped to count as a plasmon. The lowest zero that is sharp, or has little loss, is the plasmon at 11.59 eV.", "Up to 8 eV, the mean ε₂ of the transitions between bands has a local peak of 29 at 2.3 eV. For light polarised along b, the ε₂ of the transitions between bands is already over 1 at 0.3 eV, the lowest energy that is looked at, so no onset is given. A clear window, in which it stays under 1 just above the plasmon, is looked for only where the plasmon lies under 5 eV.", "At 633 nm, depending on the polarisation, it reflects 54% along a, 47% along b and 53% along c, a contrast of 7 points.", "Between 0.5 and 5 eV, a small sphere of it in water absorbs with its most prominent peak at 1.82 eV, where its cross-section for each volume is 9.3 μm² per μm³ and ε is 0.37 + 17i for the polarisation that absorbs most. By 5 eV that cross-section has risen further, to 62. The sphere's plasmon needs ε₁ near −3.5 and a small ε₂.", "From 0.71 eV to 1.17 eV, ε₁ is negative for one polarisation and positive for another, and that is the widest of several such stretches. But to count as hyperbolic it has to be larger in size than ε₂ in both, and no such range is 0.05 eV wide. Within that stretch it comes nearest at 1.04 eV, where ε is −6.4 + 47i along a, −27 + 38i along b and −3.8 + 52i along c.", "The order of its spins splits polarisations that the structure makes alike, so its contrast between polarisations and any hyperbolic range may owe something to that order, and aren't given as values.", "The remaining notes are on the crystal's structure and ground state.", "In its magnetic order, a distortion strains the crystal by up to 1.3% and shifts atoms by up to 0.03 Å, which is averaged out in the structure that is given."]}, "run_times": {"this_property": ["r²SCAN single point with independent-particle optics (8 atoms, 840 k-points, 420-point k-mesh for the optics, 138 bands, k·p interpolation between the k-points, spin-polarised): 89 s on 16 vCPUs (AMD EPYC)."]}}